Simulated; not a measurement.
{"formula": "TiAuIn", "space_group": "P6_3/mmc", "property": "plasma frequency and Fermi velocity", "method": {"name": "r²SCAN", "program": "The DFT code and BoltzTraP2 26.3.1", "known_error": "In our tests on 28 metals, its plasma frequencies missed the measured ones by 13% in the median and were mostly too high, most of all in the magnets Fe and FeSn, at 1.7 and 2.6 times the measured."}, "notes": ["BoltzTraP2 interpolated the bands from 408 irreducible k-points. The sums over the Fermi surface are at 300 K, without spin–orbit coupling, averaged over magnetic domains. The plasma frequency is Drude's, unscreened. All electrons are taken to have one mean free path λ, which isn't calculated. Correlations that make electrons heavier are left out.", "These are the figures of the magnetic order that is given, and can change much with that order.", "The remaining notes are on the crystal's structure and ground state.", "r²SCAN can give a metal moments that are too large, or that the real one lacks, and can choose the wrong order."], "caution": "The crystal's structure or ground state is in some doubt; see the notes after the results.", "values": {"plasma_frequency_eV": 3.03, "rms_fermi_velocity_1e5_m_per_s": 4.03, "resistivity_times_mean_free_path_1e-16_ohm_m2": 22.6, "lowest_plasma_frequency_eV": 2.62, "highest_plasma_frequency_eV": 3.72, "resistivity_times_mean_free_path_along_best_axis_1e-16_ohm_m2": 16.2, "resistivity_times_mean_free_path_along_worst_axis_1e-16_ohm_m2": 28.2}, "structure": {"cell": {"a": 4.663, "c": 5.998}, "sites": [["Ti", "2a", 0, 0, 0], ["Au", "2c", "1/3", "2/3", 0.25], ["In", "2d", "1/3", "2/3", 0.75]], "relaxed_in": "r²SCAN", "starting_structure": "a calculated one from the Alexandria database"}, "ground_state": {"method": "r²SCAN", "program": "dft", "energy_above_hull_meV_per_atom": 46, "magnetic_order": "antiferromagnetic"}, "notes_on_the_results": {"notes": ["The plasma frequency is 2.62 eV in the ab plane and 3.72 along c, with a root mean square of 3.03. On their own k-mesh, these sums have 0.41 states per eV and atom at the Fermi level.", "The resistivity times λ is 28.2 × 10⁻¹⁶ Ω m² in the ab plane and 16.2 along c, with a harmonic mean of 22.6.", "The remaining notes are on the crystal's structure and ground state.", "Another structure of this formula, one built by analogy with a form of ZrAuIn, in space group F-43m, lies 42 meV per atom below the crystal.", "In its magnetic order, a distortion strains the crystal by up to 1.3% and shifts atoms by up to 0.05 Å, which is averaged out in the structure that is given."]}, "run_times": {"this_property": ["r²SCAN single point with band energies, 5 runs (12 atoms, 400 k-points, spin-polarised): from 14 s (bands at 72 k-points) to 34 s (bands at 320 k-points) on 16 vCPUs (AMD EPYC), summing to 2.0 min.", "BoltzTraP2, band interpolation and Boltzmann transport, 3 runs (12 atoms, 16 bands): from 4 s (176 irreducible k-points) to 6 s (408 irreducible k-points) on 4 vCPUs (Intel Xeon), summing to 15 s.", "Together these used 33 vCPU-minutes."]}}